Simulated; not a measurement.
{"formula": "NbVF6", "space_group": "Fm-3m", "property": "band gap and magnetic moments under pressure", "method": {"name": "r²SCAN+U (U = 1 eV on V), from cells of slightly less and more volume with the shape and atoms relaxed, at 0 K", "program": "dft", "known_error": "In our tests of r²SCAN on nine mostly stiff crystals without moments, the gap's dE/d ln V was on average 1.0 eV from the measured one and its dE/dP 7 meV per GPa, though a soft crystal's error per GPa can be many times that, and those tests say nothing of a magnet's slopes."}, "notes": ["The remaining notes are on the crystal's structure and ground state.", "r²SCAN+U can choose the wrong magnetic order, or give one to a crystal that really has none."], "caution": "Some of these results are doubtful; see the notes after them.", "structure": {"cell": {"a": 8.072}, "sites": [["Nb", "4a", 0, 0, 0], ["V", "4b", 0.5, 0.5, 0.5], ["F", "24e", 0.2462, 0, 0]], "relaxed_in": "r²SCAN+U (U = 1 eV on V)", "starting_structure": "a calculated one from the Materials Cloud three-dimensional crystals database, as copied in the data set Massive Atomic Diversity"}, "values": {"gap_slope_with_pressure_meV_per_GPa": -11.1, "gap_slope_with_log_volume_eV": 0.92, "least_direct_gap_slope_with_log_volume_eV": 0.88, "log_moment_slope_with_log_volume": 0.23, "hydrostatic_bulk_modulus_GPa": 83.4}, "ground_state": {"method": "r²SCAN+U", "program": "dft", "energy_above_hull_meV_per_atom": 11, "band_gap_eV": 0.61, "magnetic_order": "antiferromagnetic"}, "notes_on_the_results": {"notes": ["With 2% less and more volume (steps of 0.02 in ln V), and the shape and atoms relaxed, in the same magnetic order, the pressure changes by +1.76 and −1.57 GPa, which is a bulk modulus of 83.4 GPa.", "The r²SCAN+U gap changes by −18 meV when squeezed and by +19 meV when stretched, so dE/d ln V is 0.92 eV and dE/dP is −11.1 meV per GPa.", "The least direct gap changes by −17 meV when squeezed and by +18 meV when stretched, so its dE/d ln V is 0.88 eV and its dE/dP is −10.6 meV per GPa.", "The integral of the spin density's size, which is 0.49 μB per atom, changes by −0.47% when squeezed and by +0.46% when stretched, so d ln m/d ln V is 0.23.", "In this method a strain lowers the structure's energy, so it is mechanically unstable, and these results are for it with its symmetry kept.", "A slope of under 1 eV in the volume is within the method's error, so even its sign is unsure.", "The remaining notes are on the crystal's structure and ground state.", "Another structure of this formula, one from the Materials Project in space group R-3, lies 5 meV per atom below the crystal.", "In its magnetic order, a distortion strains the crystal by up to 0.7% and shifts atoms by up to 0.03 Å, which is averaged out in the structure that is given.", "The crystal has moments on Nb, which has no U, and in our tests on such compounds the gap in r²SCAN+U was typically a third of HSE06's."]}, "run_times": {"this_property": ["r²SCAN+U relaxation in a fixed cell, 5 runs (16 atoms, 150 k-points, spin-polarised): from 8 s (1 step) to 19 s (4 steps) on 16 vCPUs (AMD EPYC), summing to 66 s.", "r²SCAN+U single point with band energies, 3 runs (16 atoms, 150 k-points, spin-polarised): from 9 s to 10 s (both of those: bands at 28 k-points) on 16 vCPUs (AMD EPYC), summing to 28 s.", "Together these used 25 vCPU-minutes."]}}